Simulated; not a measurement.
{"film": "amorphous In–Ga oxide (In:Ga = 1:2)", "defect": "an oxygen vacancy", "method": "Plane-wave PAW DFT in VASP 6.6.1, with the potentials In_d, Ga_d_GW, Zn, O and H, at 450 eV, in a periodic amorphous cell of about 72 metal atoms, made self-consistent at the one k-point (¼, ¼, ¼). Each run begins with a rough one in PBEsol, which in a charged cell gives a BRMIX warning, as it starts from neutral atoms. Every run is a single point at a structure that r²SCAN relaxed in our DFT code, in a cell that a learned potential had quenched. A defect's structure is a minimum from a search about one site. It needn't be the lowest there, nor its charge the stable one. The cell has one defect for about 100 O, and a uniform background cancels any charge. Its O are matched to the perfect film's by the least movement, which also names any vacant site, and a distance from the defect is from the nearest of that site and its H. The O K edge is the absorption of X-rays by one O's 1s electron, in the dipole approximation, as the mean of three polarisations. The cell is made self-consistent, without spin, with a whole 1s electron or half of one taken from that O and from the cell, in the meta-GGA r²SCAN or LAK. With that density held, the empty levels are found at four special k-points. A line's energy is its level, plus the cost in total energy of the whole hole in the same functional, plus one constant for each method, which puts crystalline ZnO's highest peak at 537.6 eV, the median of seven published spectra, which span 1.1 eV. Lines are Gaussians, 1 eV wide at half height, and there are no vibrations or excitations of a second electron. Everything is for 528 to 548 eV. The edge is where the cross-section first reaches 0.25 Mb, the mean energy is weighted by it, and a peak is a maximum that stands out by 3% of the highest. An initial-state shift is the depth of r²SCAN's 1s level with no hole, less the mean in the perfect cell. For that, the levels of the half of the atoms that lie furthest from the defect are aligned with the perfect cell's. The O is the hydroxyl's, or at a vacancy the one within 4 Å whose level the vacancy changes most, up or down. It's compared with the O at the same site of the perfect film. A film's spectrum would be the mean over all its O. In, Ga and Zn count as bonded to O within 2.65, 2.35 and 2.5 Å, and to H within 2.45, 2.2 and 2.25, and H to O within 1.3.", "film's_making": "The film is modelled by 8 cubic, periodic and stoichiometric cells of 180 atoms, with no surface and no hydrogen of their own. A learned potential cooled each from a melt, at 10 K/ps from 1,900 to 700 K, at no pressure. r²SCAN relaxed the cells to zero pressure, though a cube keeps a shear stress of about 1 GPa, and aged them: it put a vacancy (neutral, and +2) or a proton at each O, or a hydride beside each metal atom, relaxed, undid that and relaxed again, and kept any form that was over 0.04 eV lower with no O–O or metal–metal bond. A wider search can still find lower ones. A sputtered or ALD film isn't made so, and its structure may differ.", "known_errors": "At three sites in r²SCAN with a whole hole, a 3×3×3 mesh in place of the four k-points changed the cross-section by 1% on average, and moved the edge and peaks by at most 0.1 eV, though a faint peak can come or go. No larger cell was tried, and no second code has repeated a spectrum.", "lab_check": "Six measured peaks of crystalline β-Ga₂O₃, In₂O₃ and Mg(OH)₂ were compared with our nearest ones. On the scale that we had fixed beforehand, from the highest peaks of ZnO and MgO, r²SCAN's with a whole hole were 1.0 eV off on average, or 30% of the peaks' spacing, which misses our bar of 15%. That matched different peaks of MgO, so after seeing the spectra we set the scale here on ZnO alone. On it the miss is 0.5 eV (15%) with a whole hole in either functional, which is no fresh test. Half a hole does as well on the oxides, but gives no separate first peak in the hydroxide. The heights weren't checked, and we found no measured spectrum of a film like these or of a defect.", "series": "O K edges: oxygen vacancies in amorphous In–Ga oxide (In:Ga = 1:2)", "cell": {"name": "cell 3, site 164", "atoms_with_no_defect": "In24 Ga48 O108", "side_Å": 12.97, "film's_density_g/cm³": 5.82}, "charge": "0", "metals_about_the_vacant_site_in_the_perfect_film": "InGa2", "atoms_within_4_Å_of_the_defect_or_described_below,_by_their_numbers_in_this_cell,_xyz_in_Å": "the vacant site: 0.00 0.00 0.00; Ga 49: 0.95 0.14 0.80; O 122: 0.69 1.99 0.66; In 1: 1.05 -1.30 -1.46; O 82: 0.32 -0.72 2.45; Ga 69: -0.60 2.44 -0.60; Ga 60: -1.55 -1.37 1.93; O 145: -2.17 0.43 1.93; O 107: -0.79 -2.40 -1.51; O 129: 2.73 -0.03 -1.24; O 171: -2.35 1.76 -0.82; O 98: 2.82 -0.90 1.32; O 104: 0.22 -0.43 -3.24; O 115: 0.07 2.57 -2.29; O 93: 1.34 -3.21 -0.02; O 162: -2.75 -2.07 0.61; Ga 68: -0.57 -3.48 -0.09; O 125: -0.63 -3.05 1.72; In 11: 1.46 -2.63 2.03; Ga 38: -3.30 1.32 0.76; Ga 71: 0.20 1.32 -3.65", "about_this_form": ["In r²SCAN this form's highest filled level lies 0.3 to 0.7 eV under the conduction edge. "], "O": "atom 122", "is": "the most changed O within 4 Å", "neighbours_(and_how_many_O_each_metal_has)": "Ga at 1.86 Å (4 O), Ga at 1.87 Å (3 O), In at 2.27 Å (6 O)", "from_the_defect_Å": 2.2, "in_the_perfect_film": "Ga at 1.85 Å (5 O), Ga at 1.94 Å (5 O), In at 2.14 Å (6 O)", "moved_from_there_Å": 0.45, "initial-state_shift_in_r²SCAN_eV": -0.05, "of_which_the_change_from_the_perfect_film_eV": 0.5, "absorption_in_the_perfect_film": {"cross-section_in_Mb_at_every_0.5_eV_from_528_eV": {"r²SCAN, whole hole": "0.00 0.00 0.00 0.00 0.00 0.01 0.04 0.10 0.25 0.51 0.84 1.11 1.05 0.89 0.87 0.76 0.56 0.45 0.39 0.44 0.57 0.66 0.72 0.76 0.71 0.65 0.64 0.58 0.43 0.39 0.46 0.53 0.50 0.41 0.35 0.36 0.39 0.40 0.41 0.45 0.46", "r²SCAN, half a hole": "0.00 0.00 0.00 0.00 0.01 0.03 0.06 0.13 0.22 0.38 0.63 0.91 1.15 1.19 1.09 0.89 0.69 0.55 0.51 0.57 0.63 0.68 0.75 0.83 0.87 0.88 0.82 0.64 0.49 0.49 0.60 0.67 0.58 0.47 0.45 0.46 0.46 0.46 0.49 0.50 0.52", "LAK, whole hole": "0.00 0.00 0.00 0.00 0.00 0.01 0.04 0.11 0.27 0.52 0.83 1.06 1.02 0.90 0.87 0.73 0.55 0.43 0.38 0.43 0.55 0.64 0.68 0.72 0.67 0.61 0.61 0.55 0.42 0.38 0.45 0.52 0.50 0.40 0.34 0.35 0.38 0.40 0.41 0.45 0.46"}, "peaks_in_eV_(and_Mb)": {"r²SCAN, whole hole": "533.6 (1.13), 539.5 (0.76), 543.6 (0.53)", "r²SCAN, half a hole": "534.3 (1.19), 540.3 (0.88), 543.4 (0.67)", "LAK, whole hole": "533.6 (1.08), 539.5 (0.72), 543.6 (0.53)"}, "edge_eV": {"r²SCAN, whole hole": 532.01, "r²SCAN, half a hole": 532.1, "LAK, whole hole": 531.96}, "mean_energy_eV": {"r²SCAN, whole hole": 538.89, "r²SCAN, half a hole": 539.16, "LAK, whole hole": 538.88}}, "absorption_with_the_defect": {"cross-section_in_Mb_at_every_0.5_eV_from_528_eV": {"r²SCAN, whole hole": "0.00 0.00 0.00 0.00 0.00 0.01 0.06 0.14 0.31 0.61 0.98 1.09 0.82 0.70 0.90 0.93 0.76 0.77 0.74 0.60 0.51 0.52 0.60 0.65 0.61 0.54 0.45 0.35 0.27 0.26 0.29 0.30 0.32 0.35 0.35 0.34 0.35 0.36 0.39 0.46 0.50", "r²SCAN, half a hole": "0.00 0.00 0.00 0.00 0.02 0.05 0.10 0.15 0.28 0.54 0.91 1.04 0.86 0.85 1.07 1.03 0.93 0.98 0.93 0.75 0.63 0.64 0.75 0.82 0.81 0.71 0.57 0.41 0.33 0.34 0.35 0.36 0.39 0.40 0.38 0.38 0.38 0.40 0.46 0.51 0.54", "LAK, whole hole": "0.00 0.00 0.00 0.00 0.00 0.01 0.06 0.15 0.33 0.65 1.00 1.04 0.76 0.71 0.93 0.93 0.77 0.76 0.71 0.56 0.49 0.50 0.58 0.61 0.56 0.50 0.41 0.33 0.27 0.25 0.28 0.30 0.31 0.34 0.35 0.34 0.34 0.35 0.38 0.45 0.50"}, "peaks_in_eV_(and_Mb)": {"r²SCAN, whole hole": "533.3 (1.11), 535.3 (0.97), 539.4 (0.65)", "r²SCAN, half a hole": "533.4 (1.05), 535.2 (1.09), 536.6 (0.98), 539.7 (0.83)", "LAK, whole hole": "533.3 (1.08), 535.2 (0.98), 539.4 (0.61)"}, "edge_eV": {"r²SCAN, whole hole": 531.87, "r²SCAN, half a hole": 531.91, "LAK, whole hole": 531.82}, "mean_energy_eV": {"r²SCAN, whole hole": 538.39, "r²SCAN, half a hole": 538.54, "LAK, whole hole": 538.34}}, "change_from_the_perfect_film_eV": {"edge": {"r²SCAN, whole hole": -0.14, "r²SCAN, half a hole": -0.2, "LAK, whole hole": -0.13}, "mean energy": {"r²SCAN, whole hole": -0.5, "r²SCAN, half a hole": -0.62, "LAK, whole hole": -0.53}}, "run_times": ["r²SCAN ground state, with core levels and field gradients, in VASP, 2 runs (179 to 180 atoms): 732 to 1,068 s each on 16 vCPUs (Intel Xeon).", "r²SCAN single point with a core hole, and its absorption at that density, in VASP, 2 runs (179 to 180 atoms): 2,196 to 2,347 s each on 16 vCPUs (AMD EPYC, Intel Xeon).", "r²SCAN single point with half a core hole, and its absorption at that density, in VASP, 2 runs (179 to 180 atoms): 2,438 to 2,989 s each on 16 vCPUs (AMD EPYC, Intel Xeon).", "LAK single point with a core hole, and its absorption at that density, in VASP, 2 runs (179 to 180 atoms): 2,024 to 3,964 s each on 16 vCPUs (AMD EPYC, Intel Xeon).", "LAK ground state, with core levels and field gradients, in VASP, 2 runs (179 to 180 atoms): 859 to 976 s each on 16 vCPUs (AMD EPYC, Intel Xeon)."]}